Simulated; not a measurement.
{"formula": "ZnCO3", "space_group": "R-3c", "property": "a structure, formation energy and energy above competing phases from up to four learned potentials", "method": {"name": "a look by learned potentials, starting from the crystal as relaxed in r²SCAN", "program": "UPET 0.3.1; MACE 0.3.16; ASE 3.30", "run_in": "the learned potential PET-MAD", "as_run": ["Learned potentials relaxed the crystal again, with its symmetry kept, so the structure and all values here come from their relaxations and not from DFT's. They give no moments and no gap. This is PET-MAD's structure."], "in_general": "Up to four learned potentials, and not DFT, relax the crystal, its elements and its likeliest competing phases: PET-MAD 1.6 and PET-OMATPES, which learned r²SCAN, and PET-OMat and MACE-MPA-0, which learned PBE. The first that suits it gives the values. None has dispersion or tells magnetic orders apart. For nine in ten dense, nonmagnetic crystals, volume was within 1% of r²SCAN's, and energy above competing phases within 25 meV per atom. ASE relaxes each structure, and our own scripts compare their energies. A gas is taken as a solid, with a fixed correction to r²SCAN's gas in the potentials that learned that functional."}, "notes": ["potential | learned from | space group | volume (Å³ per atom) | formation energy (eV per atom) | height above the lowest mixture (meV per atom) | height above the formula's lowest other listed structure (meV per atom)", "Fixed settings of the potentials' relaxations of a crystal and its competing phases, unless a run says otherwise: BFGS moves the atoms and the cell together, in steps of up to 0.15 Å, until the forces are under 0.003 eV/Å or ten energies in a row lie within 0.04 meV per atom. It stops after 300 steps, or fewer in a cell of over 20 atoms, and has then settled only if its energy moved by under 2 meV per atom in the last fifth of those steps."], "structure": {"cell": {"a": 4.651, "c": 14.962}, "sites": [["Zn", "6b", 0, 0, 0], ["C", "6a", 0, 0, 0.25], ["O", "18e", 0.2763, 0, 0.25]], "relaxed_in": "r²SCAN", "starting_structure": "a measured one from the Crystallography Open Database"}, "values": {"volume_in_a_learned_potential_at_its_own_relaxed_structure_in_Å³_per_atom": 9.34, "formation_energy_in_a_learned_potential_at_its_own_relaxed_structures_in_eV_per_atom": -1.582, "energy_above_competing_phases_in_a_learned_potential_at_its_own_relaxed_structures_in_meV_per_atom": -97}, "notes_on_the_results": {"notes": ["Learned potentials relaxed the crystal again, with its symmetry kept, so the structure and all values here come from their relaxations and not from DFT's. They give no moments and no gap. This is PET-MAD's structure.", "Relaxed ZnCO₃: space group R-3c, 10 atoms in the primitive cell, 9.34 Å³ per atom, 4.46 g/cm³", "{\"group\": \"R-3c\", \"cell\": {\"a\": 4.654, \"c\": 14.941}, \"sites\": [[\"Zn\", \"6b\", 0, 0, 0], [\"C\", \"6a\", 0, 0, 0.25], [\"O\", \"18e\", 0.2762, 0, 0.25]]}", "Neighbours: Zn has 6 O at 2.11 Å [ZnO₆ octahedron]. C has 3 O at 1.29 Å. O has 1 C at 1.29 Å and 2 Zn at 2.11 Å. The shortest Zn–Zn distance is 3.66 Å.", "PET-MAD | r²SCAN | R-3c | 9.34 | −1.582 | −97 | −29", "PET-OMATPES | r²SCAN | R-3c | 9.35 | −1.540 | −125 | −47", "PET-OMat | PBE | R-3c | 9.81 | −1.402 | −45 | 28", "MACE-MPA-0 | PBE | R-3c | 9.87 | −1.338 | −34 | 34", "Each potential's energies are on its own scale. It relaxed the elements too, and the listed phases that were likeliest to compete: 7 compounds of other formulas and one other structure of this formula. In PET-MAD the energy above these competing phases is −97 meV per atom, which is the height above the mixture.", "In each potential, the lowest mixture is 60% CO₂ (from Alexandria, space group Pa-3) and 40% ZnO (from the Materials Project, space group P6_3mc), by atoms. In each potential, the formula's lowest other listed structure is ZnCO₃ (from our own calculations, space group P4_122).", "Relaxing the crystal took 6 steps in PET-MAD, 6 steps in PET-OMATPES (from PET-MAD's result), 12 steps in PET-OMat and 12 steps in MACE-MPA-0."]}, "run_times": {"this_calculation": ["The learned potentials MACE-MPA-0, PET-MAD, PET-OMat and PET-OMATPES, relaxation in each, 14 runs: from 20 s (2 atoms) to 48 s (8 atoms) on 4 vCPUs (AMD EPYC), summing to 6.9 min."]}}